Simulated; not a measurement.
{"formula": "MgGeN2", "space_group": "Pna2_1", "property": "point defect", "of": {"defect": "Sb on Ge's site"}, "method": {"name": "r²SCAN supercell at one k-point, searched from several starting structures in PBEsol, corrected for its size, and set against HSE06's band edges", "program": "VASP 6.6.1, with our DFT code for the band edges and the permittivity, and pydefect 0.10.1 for the correction", "known_error": "Twenty donors' levels were 0.15 eV from measured ones on average, but the seven deeper than 0.1 eV were 0.4 off and the worst 1.4; formation energies were 0.5 eV off for Schottky and Frenkel pairs, nearly all in halides, and a like calculation of neutral oxygen vacancies was 0.8 eV off."}, "notes": ["Charges from +1 to −1 were calculated, in a supercell of 64 atoms whose images lie 10.0 Å apart. There, at one mean-value k-point, away from Γ, VASP relaxed ten defect structures with PBEsol, and then, with r²SCAN, the best at each charge that the defect held. A relaxation stops, often at its first step in the second functional, once it is predicted to gain under 4 meV more in the first or 8 meV in the second, and that gain is counted. One that runs out of steps may have up to 50 meV left. The size correction (after Kumagai and Oba) uses a static permittivity of 8.0 to 9.4 by axis.", "The remaining notes are on the crystal's structure and ground state.", "The gap in r²SCAN is typically 20 to 30% too narrow, by our tests."], "caution": "Some of these results are doubtful; see the notes after them.", "values": {"host_band_gap_eV": 4.14, "stable_charges": null, "transition_levels": [{"charges": "+1/0", "above_valence_band_eV": null, "below_conduction_band_eV": null}, {"charges": "0/-1", "above_valence_band_eV": null, "below_conduction_band_eV": null}], "formation_energy_with_fermi_level_at_valence_band_top_eV": {"+1": -0.03, "0": null, "-1": 7.34}, "formation_energy_with_fermi_level_in_mid_gap_eV": 2.04, "growth_for_these_energies": {"favours_the_defect": "most", "chemical_potentials_from_elements_at_0_K_eV": {"Sb": -0.12, "Ge": 0.0}, "in_equilibrium_with": ["elemental Ge", "N₂ gas at 1000 K and 1 bar", "solid Mg₃SbN from the Materials Project"]}, "unpaired_electrons": {"+1": 0, "0": 1, "-1": 0}}, "structure": {"cell": {"a": 5.497, "b": 6.606, "c": 5.171}, "sites": [["Mg", "4a", 0.0849, 0.1234, 0], ["Ge", "4a", 0.0736, 0.6258, 0.0078], ["N", "4a", 0.0598, 0.6066, 0.3673], ["N", "4a", 0.1006, 0.1439, 0.406]], "relaxed_in": "r²SCAN", "starting_structure": "a calculated one from the Materials Project"}, "ground_state": {"method": "r²SCAN", "program": "our DFT code", "energy_above_hull_meV_per_atom": 0, "magnetic_order": "none"}, "notes_on_the_results": {"notes": ["Aligned by the mean electrostatic potential, HSE06's valence-band top lies 0.58 eV below r²SCAN's, and its conduction-band bottom 0.18 eV above r²SCAN's, whose gap is 3.38 eV with the supercell's settings. Unless it is said below, a deep level stays put while those edges move, so its depth changes by that edge's shift.", "The charges' crossing (+1/−1) lies 3.68 eV above the valence-band top.", "At a charge of +1, it has 4 N at 1.98 Å, where Ge had 4 N at 1.86 Å. At a charge of −1, it has 3 N at 2.03 to 2.08 Å, where Ge had 4 N at 1.86 Å, and one N atom has moved 1.0 Å away from the defect's site. At a charge of 0 the defect has the localised electron. 26% of its orbital is on one Sb, with 53% in all on three N nearby. The Sb's 4 bonds to N, of 1.98 Å, lengthen by between 0.06 and 0.12 Å.", "The following capture's numbers are only for information, and aren't settled, since the energy of one of its two charges isn't. At a charge of 0 the defect can capture a hole from the valence-band top, which frees 3.29 eV. The atoms then move, by 2.6 amu^½ Å in mass-weighted distance, and give 1.07 eV to phonons, so the emission peaks at 2.23 eV. Of that relaxation, 0.21 eV is the correction for the cell's size, mostly for the ions' polarisation beyond it. The motion and its forces are only those within the cell. By the forces that set off that motion, the phonons' mean energy is 67 meV, and so the Huang–Rhys factor is 16. That makes the band 0.63 eV wide at half its height in the cold, and 0.68 eV at 300 K. The two states' parabolas cross 1.2 eV up, which is the classical barrier to capture without light. Any error in HSE06's gap passes into these energies.", "At a charge of 0 the electron is loosely trapped. In our tests such ones came out up to 1.1 eV deeper than in HSE06, so that charge's energy and levels aren't settled.", "These numbers aren't settled, and are only for information. The charges that came out stable are +1, 0 and −1. With the Fermi level at the valence-band top, the formation energy came out at 3.26 eV at a charge of 0. A localised carrier's energy is from an orbital of the distorted cell without it, and moves with its band edge from r²SCAN to HSE06. Counted from the valence-band top, the runs put the level (+1/0) at 3.29 eV and the level (0/−1) at 4.08 eV.", "N₂ is taken as no richer than at 1000 K and 1 bar, and all else is at 0 K. With the Fermi level less than 0.03 eV above the valence-band top its energy is below zero, so it would form until it had pushed the Fermi level back.", "Only the nearest neighbours are listed, so longer bonds may be left out. HSE06 often makes so wide a gap too narrow, by a few tenths of an eV or, in the widest, by over 2 eV, so levels may lie further from one edge or both than is given, and one just inside the true gap may be missed. The edges' error also passes into the formation energies of charged states, and of those with a shallow or localised carrier.", "The remaining notes are on the crystal's structure and ground state.", "An estimate puts this formula's other structure higher. It rests on a stored DFT result in our DFT code's r²SCAN+rVV10, shifted by a fit to the scale of our DFT code's r²SCAN. Only the shift depends on a structure that a learned potential relaxed."]}, "run_times": {"this_property": ["Our DFT code, r²SCAN single point (16 atoms, 54 k-points): 16 s on 4 vCPUs (AMD EPYC).", "Our DFT code, HSE06 single point with band energies (16 atoms, 36 k-points, bands at 1 k-point): 32 s on 16 vCPUs (Intel Xeon).", "Our DFT code, r²SCAN single point with band energies (16 atoms, 108 k-points, bands at 4 k-points): 24 s on 4 vCPUs (AMD EPYC).", "Our DFT code, r²SCAN DFPT Γ-point phonons, permittivity and Born charges with their ground state (16 atoms, 54 k-points, 54-point k-mesh for the density and further k-points of its own for the field's response): 37 s on 16 vCPUs (AMD EPYC).", "pydefect, finite-size charge corrections, 16 runs: 2 to 3 s each on 4 vCPUs (Intel Xeon), summing to 40 s.", "Its runs, timed or not, include those on the perfect crystal, and any on an element, but not those behind its hull of competing phases."]}}